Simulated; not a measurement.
{"formula": "ScSb3Te6", "space_group": "R-3m", "property": "barrier to an ion's migration", "of": {"ion": "Sc", "charge": 3, "mechanism": "interstitial", "path": "the easiest"}, "method": {"name": "r²SCAN+rVV10 in a supercell, on paths from nudged elastic bands in the learned potential PET-MAD", "program": "The DFT code, with UPET 0.3.1 and ASE 3.30 for the paths", "known_error": "For insulators' own interstitials we have compared only four barriers with measurements, and plain r²SCAN was 0.2 to 0.4 eV too low for F in three fluorites, and 0.06 for Ag in AgBr; the highest of those barriers is about 1.0 eV."}, "notes": ["The barrier is the least energy, above the lowest form of one isolated interstitial, at which the hops that were found join into an endless path. The energy to make the interstitial, its binding to other defects, and zero-point motion are left out.", "The potential's own figures, the hops' lengths and the size corrections come from structures that the learned potential PET-MAD relaxed and DFT didn't. The potential was trained on r²SCAN, and has no notion of charge.", "Each energy has its own size correction, for the strain between the defect and its periodic copies, which the potential finds in a cell of 320 atoms.", "The search follows a limited number of forms and hops, and can miss a lower path.", "Fixed settings of the search for hops, unless a run says otherwise: BFGS relaxes the defect's forms to 0.015 eV/Å or for 150 steps, whichever comes first. Each hop is first relaxed halfway along, in up to 5 of the roomiest ways past the atoms in between. Only hops that may bear on a barrier, and a few more, get a band, by one of those ways. Another way gets one only if its middle lies below that band's top, so a lower way can be missed. A band starts with 5 to 9 images between its ends, and has springs of 1 eV/Å² and the improved tangent. FIRE moves it to 0.3 eV/Å or for 25 steps, and then, with its top image climbing and looser limits for the others, to 0.04 eV/Å or for 80 steps. A band that passes a resting place is split there. A top image that hasn't settled is then moved on its own, by BFGS. A hop is given up if its ends relax to other places, if over 0.12 eV/Å is left on its top image, or if an atom jumps over 2.2 Å between images. In a larger cell BFGS relaxes each form and saddle to 0.01 eV/Å or for 110 steps, with a saddle kept from moving along its band. Any band still running 120 minutes into the search is stopped, and so is any relaxation at 180 minutes.", "Fixed settings of DFT's correction of a hop: it takes up to 10 quasi-Newton steps, which start from the potential's force constants and move no atom over 0.2 Å. They end once the next is predicted to change the energy by under 0.02 eV, or 0.06 after the last that is allowed, and that change is added. A saddle whose first forces reach 0.15 eV/Å (rms) is also tested by a step off it, if any step is left.", "The values leave out spin–orbit coupling.", "The remaining notes are on the crystal's structure and ground state.", "Without spin–orbit coupling, a narrow gap in r²SCAN+rVV10 of a compound of Sb, Te, Hg or Tl can be too wide as well as too narrow."], "caution": "Some of these results are doubtful; see the notes after them.", "values": {"barrier_eV": 1.08, "path_crosses_the_crystal": "in the ab plane", "hops_calculated_in_DFT": [{"between": "form A and form A", "length_Å": 4.24, "direction": "along a", "saddle_above_the_lowest_form_eV": 1.08}, {"between": "form A and form B", "length_Å": 4.24, "direction": "along a", "saddle_above_the_lowest_form_eV": 1.17}, {"between": "form A and form D", "length_Å": 3.1, "saddle_above_the_lowest_form_eV": 1.27}, {"between": "form B and form D", "length_Å": 5.26, "saddle_above_the_lowest_form_eV": 1.28}], "energy_above_the_lowest_form_eV": {"form A": 0.0, "form B": 0.13}, "neighbours_of_the_moving_ion": {"at_the_limiting_saddle": "3 Te at 2.73 to 2.77 Å, 1 more Te at 3.20 Å and 1 Sb at 3.42 Å", "nearest_other_atom_there": "Te at 3.52 Å", "nearest_Te_there_had_they_not_moved": "2.30 to 2.49 Å"}, "size_correction_in_the_barrier_eV": -0.04, "by_the_learned_potential_alone": {"barrier_eV": 1.15, "energies_along_the_limiting_hop_without_size_correction_eV": [0.0, 0.19, 0.77, 1.18, 0.99, 0.85, 0.99, 1.18, 0.76, 0.16, 0.0], "limiting_hop_bows_by_Å": 1.4}}, "structure": {"cell": {"a": 8.486, "c": 31.159}, "sites": [["Sc", "6c", 0, 0, 0.3897], ["Sb", "18h", 0.166, 0.834, 0.9348], ["Te", "3a", 0, 0, 0], ["Te", "6c", 0, 0, 0.2133], ["Te", "9e", 0.5, 0, 0], ["Te", "18h", 0.1575, 0.8425, 0.5524]], "relaxed_in": "r²SCAN+rVV10", "starting_structure": "an ordered model of a disordered alloy, made by putting other elements into a structure from the Materials Project or the Crystallography Open Database and relaxing it with the learned potential PET-OMat"}, "ground_state": {"method": "r²SCAN+rVV10", "program": "dft", "energy_above_hull_meV_per_atom": 8, "magnetic_order": "none"}, "notes_on_the_results": {"notes": ["The supercell has 80 atoms and repeats every 14.3 Å, with the crystal's lattice held. The interstitial is made by adding Sc³⁺, against a uniform background charge, so no polaron goes with it. A real interstitial may take a lower charge than that.", "As the potential relaxes it, without DFT, the interstitial can rest in several forms. Form A is at (0.33, 0.17, 0.17), with 6 Te at 2.88 to 2.99 Å and 2 Sb at 3.45 Å. Form B, which is 0.01 eV lower, is at (0.33, 0.67, 0.17), with 6 Te at 2.90 Å and 2 Sc at 3.56 Å. Form C, which is 0.74 eV higher, is at (0.67, 0.33, 0.04), with 4 Te at 2.73 to 2.87 Å and 3 Sb at 2.92 Å. Form D, which is 0.70 eV higher, is at (0.00, 0.00, 0.11), with 5 Te at 2.83 to 3.28 Å and 3 Sb at 3.02 Å.", "In the potential, and before any correction for the cell's size, the limiting hop has a resting place on the way, 0.33 eV below the saddle.", "On the potential's interstitial and saddle, r²SCAN+rVV10 found forces of 0.10 eV/Å (rms). Relaxing them in r²SCAN+rVV10 moved atoms by up to 0.16 Å. That took 1 step for the interstitial and 2 steps for the saddle.", "Of 14 candidate hops, the potential has a finished band for 13. With no correction for the cell's size, it has the limiting hop's top at 1.18 eV. The lowest hops that this calculation left to the potential are one from form C to form C, of 5.53 Å, with its top at 1.73 eV by a path that bows 2.8 Å; one from form D to form C, of 5.26 Å, at 1.84 eV by a path that bows 3.3 Å; one from form D to form C, of 5.80 Å along c, at 1.84 eV by a path that bows 2.4 Å. Those with no finished band include one from form D to form C, in which 2 atoms move, by 5.13 and 3.07 Å, whose roughly relaxed middle lies at 1.80 eV (though its saddle is probably over 2.28).", "No barrier is given for all three directions, since with the charge of Sc as a simple ion, the saddle's supercell has no gap left, so either that isn't its charge or the supercell is too small.", "To the potential this lattice is squeezed, with a mean pressure of 0.7 GPa, which can shift its own values.", "In the supercell the potential has 1.18 eV for the saddle that limits its own easiest path, and on the same structures, with no atom moved, a second potential, PET-OMat, has 1.20 eV."]}, "run_times": {"this_property": ["The learned potential PET-MAD, relaxations and nudged elastic bands for an interstitial's hops, then single points of the smaller cell in PET-OMat (81 atoms, at least 13 paths, minima and saddles relaxed again with 321 atoms): 47 min on 16 vCPUs (Intel Xeon).", "The learned potential PET-MAD, finite-difference Hessian to precondition DFT's steps, 6 runs (81 atoms): 62 to 79 s each on 4 vCPUs (AMD EPYC), summing to 6.6 min.", "r²SCAN+rVV10 single point, 15 runs (81 atoms, 4 k-points, charged cell): 20 to 53 s each on 16 vCPUs, summing to 7.5 min.", "Together these used 15 vCPU-hours."]}}